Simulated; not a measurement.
{"formula": "Na6HgF8", "space_group": "Fm-3m", "property": "Bader charges", "method": {"name": "r²SCAN, with Bader's analysis of the density", "program": "our DFT code", "known_error": "In our tests on over 100 crystals, our DFT code's and VASP's mean charges of an element differed by 0.01 e in the median, and by about 0.3 e at most, in perchlorates, where our DFT code's match a calculation with all the electrons."}, "notes": ["Sites are numbered by element in the order of the structure's list, and are given only where an element's atoms differ by 0.05 e or more.", "A Bader charge is not an oxidation state: in a salt it's usually smaller, and in an alloy it also counts how the atoms share the space.", "Our own script averages the atoms' charges, and gives any maximum of the density on a bond between two like atoms of a non-metal or metalloid to those atoms.", "The values leave out spin–orbit coupling.", "The remaining notes are on the crystal's structure and ground state.", "The gap of a halide in r²SCAN is typically 25 to 35% too narrow, by our tests."], "values": {"mean_charges_e": {"Na": 0.9, "Hg": 1.2, "F": -0.82}, "charges_of_unlike_sites_e": {"F1": -0.89, "F2": -0.8}, "mean_basin_volumes_Å3": {"Na": 8.1, "Hg": 17.5, "F": 17.0}}, "structure": {"cell": {"a": 9.345}, "sites": [["Na", "24d", 0, 0.25, 0.25], ["Hg", "4a", 0, 0, 0], ["F", "8c", 0.25, 0.25, 0.25], ["F", "24e", 0.2437, 0, 0]], "relaxed_in": "r²SCAN", "starting_structure": "a calculated one, made by putting other elements into a structure from the Materials Project or the Crystallography Open Database and relaxing it with the learned potential PET-OMat"}, "ground_state": {"method": "r²SCAN", "program": "our DFT code", "energy_above_hull_meV_per_atom": 35, "magnetic_order": "none"}, "run_times": {"this_property": ["Our DFT code, r²SCAN single point with Bader charges (15 atoms, 6×6×6 k-mesh): 8 s on 4 vCPUs (Intel Xeon)."]}}